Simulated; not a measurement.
{"formula": "SrFeNpO5", "space_group": "C2/c", "property": "magnetic ground state among collinear orders", "method": {"name": "r²SCAN+U (U = 2.5 eV on Fe)", "program": "dft", "known_error": "On oxides and halides with a U in our tests, it told rightly whether a magnet has a net moment or is an antiferromagnet in 158 of 184, missed measured ordered moments by 0.3 μB on average, and gave an order to 10 of 11 that really have none."}, "notes": ["The moments are spins alone, and a site's is that within a sphere whose radius is about 0.4 of its atom's shortest bond.", "A label such as O1 counts that element's sites, in the structure's order.", "The values with spin–orbit coupling rest on a further run, with no atom moved and the spins started along c. All the others leave it out. A small change in an actinide's spin doesn't show that the coupling matters little.", "A partly filled 5f shell has several states in r²SCAN, and a calculation can end in one that is up to 0.1 eV per atom above the lowest, with another gap and another ranking of the magnetic orders.", "The moments on neptunium are the spins alone, without the orbital moment, which opposes the spin and is usually as large or larger. The real moments on neptunium, and their order, may be quite different, or they may vanish.", "r²SCAN puts the filled 5f levels of neptunium too high and the empty ones too low, so the real gap may be much wider than r²SCAN's, as it was by 1.5 to 2 eV in our tests of three dioxides.", "With spin–orbit coupling a gap in r²SCAN+U is usually too narrow, so it needn't be nearer the real one than the gap without."], "caution": "Some of these results are doubtful; see the notes after them.", "structure": {"cell": {"a": 6.766, "b": 9.785, "c": 7.976, "beta": 112.91}, "sites": [["Sr", "4e", 0, 0.3242, 0.25], ["Fe", "4e", 0, 0.6834, 0.25], ["Np", "4a", 0, 0, 0], ["O", "4e", 0, 0.0713, 0.25], ["O", "8f", 0.0843, 0.1995, 0.5895], ["O", "8f", 0.1862, 0.459, 0.9165]], "relaxed_in": "r²SCAN+U (U = 2.5 eV on Fe)", "starting_structure": "a calculated one from the Alexandria database"}, "values": {"magnetic_order": "ferromagnetic", "kind_of_order_is_decided_in_this_method": true, "net_moment_μB_per_formula_unit": 5.0, "magnetisation_T": 0.48, "site_moments_μB": {"Fe": 3.29, "Np": 1.06, "O1": -0.04}, "with_spin_orbit": {"sizes_of_spin_moments_μB": {"Fe": 3.3, "Np": 0.98}, "net_spin_moment_μB_per_formula_unit": 4.94}, "without_it_on_the_same_k_points": {"sizes_of_spin_moments_μB": {"Fe": 3.29, "Np": 1.06}, "net_spin_moment_μB_per_formula_unit": 5.0}, "list_of_orders": [{"order": "parallel spins", "energy_meV_per_magnetic_atom": 0}, {"order": "spins opposed in 1/4 of the Fe–Np pairs at 3.66 Å, 1/4 at 3.68 Å, half of the Np–Np pairs at 3.99 Å and half of the Fe–Fe pairs at 4.31 Å", "energy_meV_per_magnetic_atom": 5.9}, {"order": "spins opposed in half of the Fe–Np pairs at 3.66 Å, none at 3.68 Å, none of the Np–Np pairs at 3.99 Å and half of the Fe–Fe pairs at 4.31 Å", "energy_meV_per_magnetic_atom": 5.9}, {"order": "spins opposed in half of the Fe–Np pairs at 3.66 Å, half at 3.68 Å, all of the Np–Np pairs at 3.99 Å and all of the Fe–Fe pairs at 4.31 Å", "energy_meV_per_magnetic_atom": 9.6}, {"order": "Fe opposed to Np (spins opposed in all of the Fe–Np pairs at 3.66 Å, all at 3.68 Å, none of the Np–Np pairs at 3.99 Å and none of the Fe–Fe pairs at 4.31 Å)", "energy_meV_per_magnetic_atom": 26}]}, "ground_state": {"method": "r²SCAN+U", "program": "dft", "energy_above_hull_meV_per_atom": 101}, "notes_on_the_results": {"notes": ["By their coarse meshes of k-points, the list's energies can be several meV off.", "The pairs that O bridges at over 140° are Np–O–Np at 3.99 Å (141°).", "This is the lowest state found from 19 collinear starts. The list's distances and energies, per Fe or Np atom, are from rougher runs with fewer k-points, on the structure relaxed from parallel spins. With the full k-points, and relaxed only where that promised a gain, the best other state lies 5.9 meV per Fe or Np atom higher. The list leaves out further states, from +6.2 up.", "The electrons with a U may settle in several states, and this is the lowest that a search found in this cell."]}}